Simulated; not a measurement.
{"formula": "NbAg4Zn5", "space_group": "P4/mmm", "property": "orbital make-up of the electronic states", "method": {"name": "r²SCAN, with Löwdin's projections of the states", "program": "our DFT code", "known_error": "In our tests on 61 crystals, our DFT code and VASP agreed within 0.05 eV on a centre and 1 point on a share nine times in ten, but another choice of orbitals often changes a share by 10 to 60% of itself, and typically moves a centre by 0.1 eV, or by 0.3 for an early metal's d and 0.7 for a metal's p."}, "notes": ["Our DFT code projects the states on free atoms' orbitals, made orthogonal by Löwdin's method, and our own script averages over energy, so counts and shares are approximate.", "A shell's centre is the mean energy of the middle 80% of its filled states, over all its element's atoms, and its marks are the means around their 10% and 90% points. Its count includes its share of the bonds, so a formally empty shell has one too.", "In our tests against measurement (in arXiv:1505.05245 and arXiv:2007.11150), r²SCAN put the d states of Zn and Cd 1.6 to 3.2 eV too high.", "Energies are from the Fermi level, and states are counted down to −12 eV, or −17 for Nb 4d and Zn 3d. A shell may have gaps between its marks, so its centre is a mean and needn't be a level. Weight in a distant band can pull a mark far out, and the centre too.", "Densities of states are of both spins, and are converged to about 5%, except beside narrow peaks and in dips. Those at the Fermi level are averaged over about 0.1 eV, so beside a steep edge they take in its tail."], "caution": "Some of these results are doubtful; see the notes after them.", "structure": {"cell": {"a": 2.894, "c": 18.629}, "sites": [["Nb", "1a", 0, 0, 0], ["Ag", "2g", 0, 0, 0.2029], ["Ag", "2g", 0, 0, 0.4007], ["Zn", "1d", 0.5, 0.5, 0.5], ["Zn", "2h", 0.5, 0.5, 0.1038], ["Zn", "2h", 0.5, 0.5, 0.3015]], "relaxed_in": "r²SCAN", "starting_structure": "a calculated one from the Alexandria database"}, "values": {"filled_shells": {"Nb 4d": {"electrons_per_atom": 4.8, "centre_eV": -1.98, "lower_mark_eV": -5.0, "upper_mark_eV": -0.5}, "Ag 4d": {"electrons_per_atom": 9.9, "centre_eV": -5.37, "lower_mark_eV": -6.9, "upper_mark_eV": -4.3}, "Zn 3d": {"electrons_per_atom": 10.0, "centre_eV": -7.7, "lower_mark_eV": -8.1, "upper_mark_eV": -6.9}}, "states_at_the_fermi_level_per_eV_per_atom": 0.3, "mean_states_per_eV_per_atom_in_ranges_from_the_fermi_level": {"−1.5 to 0 eV": 0.38, "−0.3 to 0 eV": 0.3, "0 to 0.3 eV": 0.3, "0 to 1.5 eV": 0.26}, "shares_at_the_fermi_level_percent": {"Nb 4d": 28, "Ag 4d": 5, "Zn 3d": 1, "the rest": 66}, "states_at_the_fermi_level_per_eV_per_atom_of_its_element": {"Nb 4d": 0.85, "Ag 4d": 0.037, "Zn 3d": 0.007}}, "ground_state": {"method": "r²SCAN", "program": "our DFT code", "energy_above_hull_meV_per_atom": 53, "magnetic_order": "none"}, "notes_on_the_results": {"notes": ["Within 1.5 eV of the Fermi level the density of states, per eV and atom and averaged over about 0.1 eV, is highest (0.46) at −1.45 eV. It stays above half of that from −2.48 to +0.38 eV, which reaches beyond those 1.5 eV. Within 1.5 eV of the Fermi level it is lowest (0.20) at +1.20 eV.", "The rest of the states lies in shells that aren't named, such as most elements' outer s, or in no orbital, as between the atoms. At the Fermi level it is so large that the named shells are a poor description. Most metals' empty p shells aren't projected on, so their neighbours' counts and shares take in part of that weight."]}, "run_times": {"this_property": ["Our DFT code, r²SCAN single point with density of states (10 atoms, 432 k-points, 2,116-point k-mesh for the density of states): 21 s on 16 vCPUs (AMD EPYC)."]}}